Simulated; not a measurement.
{"material": "amorphous Ge₃₁In₁₈S₄₁Te₁₀", "nominal_atomic_percent": {"Ge": 31.0, "In": 18.0, "S": 41.0, "Te": 10.0}, "how_its_cells_were_made": "A learned potential (a NEP) cooled 6 melts of about 100 atoms (starting temperature 1200 K) at 0.7 K/ps, under 0.3 GPa, and another, PET-MAD, annealed them. VASP, in r²SCAN+rVV10 without spin, then relaxed each glass's atoms and volume at 0 K. The melts were cooled under a load, which was chosen to bring six trial glasses near their measured densities. So fast a quench leaves more disorder than a real glass has, and the composition may really crystallise or unmix.", "cell": "Number 6 of 6. One cell's values scatter about the glass's.", "atoms_in_the_cell": {"Ge": 31, "In": 18, "S": 41, "Te": 10}, "structure": {"method": "A learned potential's quench, last relaxed in r²SCAN+rVV10 by our DFT code.", "cubic_cell_side_angstrom": 13.566, "positions_angstrom": {"Ge": [[9.45, 10.71, 8.84], [7.03, 6.27, 8.36], [7.62, 4.93, 0.9], [12.78, 9.05, 12.32], [9.12, 6.99, 1.05], [7.72, 8.87, 1.73], [7.62, 4.18, 6.86], [0.47, 6.61, 1.76], [4.95, 11.17, 1.71], [4.9, 11.09, 7.53], [5.17, 5.16, 1.28], [8.52, 8.72, 5.52], [7.4, 11.31, 1.35], [0.74, 10.98, 5.31], [8.59, 1.04, 9.4], [10.43, 12.91, 9.38], [0.48, 7.25, 10.83], [1.47, 0.25, 5.26], [2.62, 7.89, 1.93], [10.13, 13.27, 0.94], [13.16, 3.5, 11.56], [12.02, 5.03, 1.02], [1.02, 10.87, 11.97], [8.42, 12.11, 12.69], [8.38, 1.82, 11.79], [3.79, 13.23, 4.23], [2.36, 9.25, 4.12], [0.99, 3.47, 8.15], [9.81, 3.79, 3.88], [1.88, 6.07, 6.67], [6.96, 0.71, 7.44]], "In": [[10.99, 2.1, 6.92], [3.8, 5.08, 10.13], [3.14, 3.12, 13.24], [4.24, 3.19, 6.06], [12.52, 10.92, 1.96], [10.85, 8.37, 8.43], [10.58, 5.07, 11.14], [11.83, 8.08, 4.66], [0.58, 0.38, 1.47], [5.27, 6.85, 5.27], [10.19, 12.59, 4.87], [11.93, 13.06, 11.53], [2.18, 0.12, 9.58], [1.23, 9.67, 8.4], [6.42, 1.24, 2.31], [0.24, 3.82, 4.33], [3.84, 9.35, 0.09], [7.63, 7.96, 11.45]], "S": [[11.18, 11.33, 13.4], [7.23, 7.86, 3.7], [12.88, 8.47, 1.04], [2.38, 11.42, 7.1], [0.68, 13.13, 12.47], [0.22, 6.76, 4.06], [12.93, 9.38, 6.7], [11.96, 3.36, 2.7], [1.38, 5.13, 11.11], [3.94, 5.35, 7.61], [0.76, 2.67, 0.18], [1.5, 1.73, 3.46], [12.4, 6.65, 9.38], [3.17, 8.04, 5.93], [5.03, 13.21, 8.24], [2.51, 4.67, 4.78], [6.23, 8.19, 0.06], [13.49, 2.08, 9.7], [8.37, 3.09, 2.01], [6.7, 8.12, 7.0], [9.52, 1.6, 4.96], [12.71, 3.83, 6.58], [7.94, 12.69, 3.07], [4.48, 3.08, 1.86], [3.81, 5.57, 13.15], [10.86, 10.19, 3.71], [2.29, 1.7, 7.0], [9.72, 2.94, 8.84], [5.66, 6.85, 10.13], [5.45, 1.11, 4.79], [1.3, 11.6, 2.11], [6.01, 2.84, 7.96], [9.88, 7.51, 12.61], [8.92, 6.85, 9.51], [2.24, 7.81, 9.52], [4.16, 13.33, 1.89], [4.37, 6.71, 2.74], [13.45, 11.03, 9.96], [6.2, 4.59, 4.94], [10.63, 6.32, 2.5], [11.78, 13.45, 2.59]], "Te": [[10.83, 1.85, 12.89], [3.6, 10.98, 11.42], [10.17, 6.57, 6.24], [7.51, 4.28, 11.91], [12.04, 13.09, 7.22], [4.14, 2.38, 10.77], [8.12, 11.5, 6.68], [6.49, 0.48, 12.96], [7.32, 10.6, 10.47], [4.74, 10.68, 4.34]]}}, "density": {"method": "The volume that VASP's r²SCAN+rVV10 gave after the learned potential's quench.", "known_error": "It was about 4% under the measured density in 32 chalcogenide glasses and films.", "g_per_cm3": 4.6}, "thermal_conductivity": {"method": "Calculated by the harmonic theory of Allen and Feldman, in r²SCAN+rVV10 without spin, by our plane-wave PAW DFT code. That relaxed the cell's atoms again at its volume, to 0.003 eV/Å, and found its force constants by perturbation theory, at 300 eV and Γ. They were interpolated to 4×4×4 wavevectors. The long-ranged forces of the Born charges are left out in this cell, where the filled and empty levels at that k-point, which may be a defect's, lie within 0.5 eV, and the levels there are smeared by 0.05 eV. A mode's diffusivity sums its couplings to the others by the heat flux, and we gave that sum's delta function a Gaussian's standard deviation of 0.48 meV, which is four spacings of the lower half of the modes. The modes have Bose–Einstein statistics, and the structure is frozen at every temperature. Anharmonicity, the long free paths of sound waves, any electrons' heat and a film's interfaces are left out.", "known_error": "It usually reads low, and it failed its check on changes. For about 35 chalcogenide glasses and films at room temperature, it gave a median of about 0.75 of the measured value, and 0.6 to 1.15 for eight in ten. Most bulk selenides read about 0.7, as did Ge₂Sb₂Te₅, the best-measured film, while one laboratory's films and two Te-rich glasses mostly read high. It followed the changes among bulk Ge–Ga–Se glasses, but among like tellurides it did worse than assuming none. Other temperatures are unchecked, and many such glasses soften or crystallise below 600 K.", "at_300_k_w_per_m_k": 0.238, "along_x_y_and_z_at_300_k_w_per_m_k": [0.234, 0.243, 0.236], "by_temperature_w_per_m_k": {"100 K": 0.199, "150 K": 0.22, "200 K": 0.229, "250 K": 0.235, "300 K": 0.238, "400 K": 0.241, "500 K": 0.242, "600 K": 0.243}}, "run_times": ["r²SCAN+rVV10 relaxation, perturbation theory and Allen–Feldman sums in our DFT code (100 atoms): 585 s on 16 vCPUs (AMD EPYC)."]}